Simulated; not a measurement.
{"formula": "Ba2YGaTe5", "space_group": "Cmc2_1", "property": "the band gap in LAK, TASK, mTASK or HLE17, semilocal stand-ins for a hybrid", "method": {"name": "a meta-GGA made for gaps, starting from the crystal as relaxed in r²SCAN+rVV10", "program": "VASP 6.6.1", "settings": {"functional": "mTASK"}, "run_in": "mTASK", "in_general": "Each meta-GGA is self-consistent on the ground state's structure and magnetic order, without spin–orbit coupling. Against measured gaps, our mean signed errors for s–p semiconductors and for insulators over 4.5 eV were: TASK +0.1 and −0.5 eV, mTASK +0.4 and +0.5, LAK −0.2 and −2.4, HLE17 −0.3 and −1.7, and r²SCAN −0.6 and −2.5. All were low for oxides with empty d shells, and TASK averaged −0.7 in oxides and fluorides. VASP gives the levels, and our own scripts find the band edges. Any check in GPAW calls Libxc through a wrapper of our own for LAK and HLE17, and makes some of its PAW files afresh."}, "values": {"band_gap_in_mTASK_in_eV": 1.28, "excess_of_the_least_direct_gap_over_the_band_gap_in_mTASK_in_eV": 0}, "structure": {"cell": {"a": 4.467, "b": 20.16, "c": 14.149}, "sites": [["Ba", "4a", 0, 0.1215, 0], ["Ba", "4a", 0, 0.1268, 0.3612], ["Y", "4a", 0, 0.204, 0.6625], ["Ga", "4a", 0, 0.4405, 0.2609], ["Te", "4a", 0, 0.0439, 0.653], ["Te", "4a", 0, 0.2969, 0.0175], ["Te", "4a", 0, 0.3126, 0.3168], ["Te", "4a", 0, 0.3518, 0.6795], ["Te", "4a", 0, 0.4984, 0.9207]], "relaxed_in": "r²SCAN+rVV10", "starting_structure": "a measured one from the Crystallography Open Database"}, "notes_on_the_results": {"notes": ["Band gap in mTASK, by VASP, on the structure that r²SCAN+rVV10 gave: 1.28 eV, direct, at Γ.", "Band gap in r²SCAN+rVV10 itself, by our DFT code in the ground state: 0.70 eV, direct, at Γ."]}, "run_times": {"this_calculation": ["VASP, mTASK ground state and band-edge search (18 atoms, 40 k-points): 17 min on 16 vCPUs (AMD EPYC)."]}}